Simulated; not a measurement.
{"formula": "CuCrHfS4", "space_group": "Imma", "property": "electric field gradients and quadrupole couplings", "method": {"name": "r²SCAN", "program": "dft", "known_error": "In our tests on 74 crystals, none a known magnet or with a U, 83 quadrupole couplings lay typically 10% from the measured ones, but small ones can be far off, and in four salts with nearly degenerate d orbitals Fe's Mössbauer splittings were mostly 1.6 to 3 times too large."}, "notes": ["The gradients are for atoms at rest. Vzz is the tensor's principal value of largest size. A coupling is the size of eQVzz/h, for the isotope's tabulated quadrupole moment Q (Stone, IAEA, INDC(NDS)-0833, 2021). A site's number counts its element's sites in the structure's order.", "Spin–orbit coupling is left out, which can move the gradients at and beside Hf. In our tests it moved some heavy elements' by next to nothing, and Bi's in Bi₂Se₃ by over half.", "The gradients are those of the magnetic state, whose order, uneven filling of the orbitals or slight distortion can give a site a gradient or an asymmetry that the structure's symmetry forbids. Where it makes a site's atoms differ, the largest is given. An NQR line leaves out the hyperfine field of that order, which would split it.", "The remaining notes are on the crystal's structure and ground state.", "r²SCAN can choose the wrong magnetic order, or give one to a crystal that really has none."], "caution": "The crystal's structure or ground state is in some doubt; see the notes after the results.", "structure": {"cell": {"a": 7.211, "b": 7.183, "c": 10.086}, "sites": [["Cu", "4e", 0, 0.25, 0.6201], ["Cr", "4a", 0, 0, 0], ["Hf", "4c", 0.25, 0.25, 0.25], ["S", "8h", 0, 0.0028, 0.2425], ["S", "8i", 0.2301, 0.25, 0.9995]], "relaxed_in": "r²SCAN", "starting_structure": "a calculated one from the Materials Project"}, "values": {"sites": {"Cu": {"Vzz_1e21_V_per_m2": -2.11, "asymmetry": 0.78, "Vzz_axis": "along a", "isotope": "63Cu", "quadrupole_coupling_size_MHz": 11.2, "highest_NQR_line_MHz": 6.15}, "Cr": {"Vzz_1e21_V_per_m2": -1.15, "asymmetry": 0.74, "isotope": "53Cr", "quadrupole_coupling_size_MHz": 4.18, "highest_NQR_line_MHz": 2.27}, "Hf": {"Vzz_1e21_V_per_m2": 3.65, "asymmetry": 0.21, "isotope": "177Hf", "quadrupole_coupling_size_MHz": 297, "highest_NQR_line_MHz": 63.4}, "S1": {"Vzz_1e21_V_per_m2": 3.74, "asymmetry": 0.8, "isotope": "33S", "quadrupole_coupling_size_MHz": 6.28, "highest_NQR_line_MHz": 3.46}, "S2": {"Vzz_1e21_V_per_m2": -4.71, "asymmetry": 0.16, "isotope": "33S", "quadrupole_coupling_size_MHz": 7.9, "highest_NQR_line_MHz": 3.97}}}, "ground_state": {"method": "r²SCAN", "program": "dft", "energy_above_hull_meV_per_atom": 0, "magnetic_order": "antiferromagnetic"}, "notes_on_the_results": {"notes": ["By Löwdin's projections, Cu's d orbitals hold 9.76 electrons, and dxy + dx²−y² − (dxz + dyz)/2 − dz² is −0.01, with z along the axis of Vzz. These counts move charge from anions to cations, so they compare only between sites with like neighbours, and to about 0.03 electron. A positive imbalance makes Vzz more positive, but uneven p orbitals, which aren't counted, often outweigh it.", "The remaining notes are on the crystal's structure and ground state.", "Without a U, the gap in r²SCAN of a compound with moments on an open d shell can be several times too narrow."]}, "run_times": {"this_property": ["r²SCAN single point with electric field gradients (28 atoms, 72 k-points, spin-polarised): 55 s on 16 vCPUs (AMD EPYC).", "r²SCAN single point (28 atoms, 72 k-points, spin-polarised): 74 s on 16 vCPUs (AMD EPYC).", "Together these used 34 vCPU-minutes."]}}